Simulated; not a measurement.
{"formula": "Zn2SiTe4", "space_group": "I-42m", "property": "band gap", "method": {"name": "HSE06, without phonons or spin–orbit coupling, but for the values that name the coupling", "program": "dft", "known_error": "In our tests on 150 semiconductors to which it gave 1 to 4 eV, HSE06 missed the measured gap by 0.3 eV on average, and was up to about 1 eV too narrow in ionic ones."}, "notes": ["HSE06's band edges were sought on its k-mesh, at points where the ground state's bands lie at or near their edges, and where its own levels pointed to a narrower gap. So a place that symmetry doesn't fix is usually taken from those bands, and is only rough.", "The change that spin–orbit coupling makes to the gap is from HSE06 made self-consistent with it.", "In our tests on 16 gaps under 4 eV, HSE06 with the coupling was 0.2 eV narrower than measured on average, and it can be 1 eV narrower in an ionic crystal.", "Coordinates of k are in the reciprocal axes of the conventional cell."], "structure": {"cell": {"a": 6.09, "c": 11.241}, "sites": [["Zn", "4d", 0, 0.5, 0.25], ["Si", "2a", 0, 0, 0], ["Te", "8i", 0.2474, 0.2474, 0.3856]], "relaxed_in": "r²SCAN+rVV10", "starting_structure": "a calculated one, made by putting other elements into a structure from the Materials Project or the Crystallography Open Database and relaxing it with the learned potential PET-OMat"}, "values": {"band_gap_eV": 1.96, "gap_type": "indirect", "valence_top_at": "near k = (0.2, 0, 0.33)", "conduction_bottom_at": "zone-boundary point k = (0, 0, 1)", "least_direct_gap_eV": 2.3, "least_direct_gap_at": "zone-boundary point k = (0.5, 0.5, 0)", "band_gap_with_spin_orbit_eV": 1.67, "least_direct_gap_with_spin_orbit_eV": 2.24}, "ground_state": {"method": "r²SCAN+rVV10", "program": "dft", "energy_above_hull_meV_per_atom": 13, "band_gap_eV": 1.54, "band_gap_with_spin_orbit_eV": 1.28, "magnetic_order": "none"}, "run_times": {"this_property": ["HSE06 single point with band energies, 2 runs (7 atoms): 11 s (16 k-points, bands at 1 k-point) and 24 s (75 k-points, bands at 7 k-points) on 16 vCPUs (AMD EPYC).", "HSE06+SOC single point with band energies (7 atoms, 16 k-points, bands at 1 k-point): 74 s on 16 vCPUs (AMD EPYC).", "Together these used 29 vCPU-minutes."]}}